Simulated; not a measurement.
{"formula": "Co3In2S2", "space_group": "R-3m", "property": "thermal expansion", "method": {"name": "the quasi-harmonic approximation to first order (Grüneisen's relation), by finite displacements in r²SCAN", "program": "The DFT code for the forces and stresses, with our own scripts for the phonons and their sums", "known_error": "In our test of r²SCAN on 24 metals, mostly elements, the mean coefficient near 300 K was typically 10% from the measured one, and nine in ten were within 27%, while along an axis r²SCAN and PBEsol differed by up to 7 × 10⁻⁶/K in seven metals, and by 17 in a layered one."}, "notes": ["The phonons are frozen waves at one special wavevector, in a supercell of 28 atoms, with the crystal pulled and pushed by up to 0.8%.", "The modes and the stiffness are kept as at 0 K, so above 300 K a real crystal's coefficient usually rises further than these do.", "The full quasi-harmonic approximation, which lets the crystal soften as it swells, is no surer than the first order. Here the full approximation takes each frequency as a straight line in the strain. In our test on seven cubic crystals, a fifth to a third of its rise over the first-order value came from that simplification.", "In our test, a finer set of wavevectors typically moved the Grüneisen parameter of a group of modes by under 0.1, but by up to 0.4, and its mean frequency by up to 6%.", "The listed modes are at the volume of 0 K, and their Grüneisen parameters are for pressure from all sides. A single mode's is less sure than a group's, above all at a low frequency.", "In a metal the axes are much less sure than their mean.", "Left out are defects, melting and other changes of phase, and any anharmonicity beyond the modes' shift with strain.", "The spins are held in their order of 0 K at every temperature, so the change of volume as that order is lost, as in Invar, is left out too, as is their heat capacity.", "Heat's excitation of an ion's low-lying d or f levels isn't calculated, so where such levels are unequally filled the axes can be far off.", "In our test of r²SCAN on magnetic metals, the mean coefficient was 1% too high for Fe, 18% too high for Co, 19% too low for Ni (against values from memory), and 2.4 times the measured one for Cr, which is near its Néel point.", "A mean coefficient is over the directions, and at one temperature unless a range is named. The bulk moduli are Reuss's bound. Those at 0 and 300 K are the static lattice's at those temperatures' volumes, so they have only the softening that comes from swelling. The modes are grouped by frequency, and their Grüneisen parameters are weighted by heat capacity. Those, the thermal pressures and any compliances are at the volume of 0 K with zero-point motion, and the mean coefficient is the thermal pressure over three times the modulus there.", "Wavevectors q are in the reciprocal axes of the conventional cell.", "The remaining notes are on the crystal's structure and ground state.", "r²SCAN can give a metal moments that are too large, or that the real one lacks, and can choose the wrong order.", "r²SCAN puts the magnetic metals Cr, Fe and Co too low in energy beside many of their compounds, so this crystal's energy above the hull may be too high."], "caution": "Some of these results are doubtful; see the notes after them.", "values": {"mean_linear_expansion_at_300_K_1e-6_per_K": 14.9, "expansion_by_axis_at_300_K_1e-6_per_K": {"a": 10.5, "b": 10.5, "c": 24}, "thermal_pressure_by_axis_at_300_K_MPa_per_K": {"a": 3.4, "b": 3.4, "c": 4.5}, "compliances_at_0_K_per_TPa": {"S11 + S12": 5.01, "S13": -1.41, "S33": 7.47}, "mean_linear_expansion_by_temperature_1e-6_per_K": {"100 K": 10.0, "200 K": 13.8, "300 K": 14.9, "400 K": 15.4, "500 K": 15.6, "700 K": 15.9, "1000 K": null, "1300 K": null}, "mean_linear_expansion_from_300_to_1000_K_1e-6_per_K": null, "fully_quasi_harmonic_expansion_at_300_K_1e-6_per_K": 16.6, "mean_gruneisen_parameter_at_300_K": 1.6, "mean_frequency_by_third_of_the_modes_cm-1": {"lowest": 95, "middle": 179, "highest": 343}, "gruneisen_parameter_by_third_of_the_modes": {"lowest": 1.9, "middle": 1.8, "highest": 1.0}, "part_of_mean_expansion_by_third_of_the_modes_1e-6_per_K": {"lowest": 6.4, "middle": 5.8, "highest": 2.7}, "thermal_pressure_at_300_K_MPa_per_K": 3.8, "zero_point_swelling_percent_of_volume": 0.59, "volume_at_300_K_Å3_per_atom": 16.12, "density_at_300_K_g_per_cm3": 6.92, "static_bulk_modulus_GPa": 87, "bulk_modulus_at_0_K_GPa": 84, "bulk_modulus_at_300_K_GPa": 80, "heat_capacity_at_constant_pressure_at_300_K_J_per_K_mol_atoms": 23.2, "specific_heat_at_300_K_J_per_g_K": 0.345, "electrons_part_of_heat_capacity_J_per_K_mol_atoms": 0.1, "calculated_wavevectors": [{"at": "q = (0, 1/2, 1/4)", "modes_as_cm-1_and_gruneisen_parameter": [[45, 2.7], [70, 2.2], [86, 1.9], [97, 2.0], [109, 1.1], [125, 2.2], [132, 1.3], [142, 1.8], [150, 1.6], [157, 1.7], [184, 1.87], [196, 1.99], [201, 1.83], [227, 1.95], [232, 1.89], [298, 0.74], [329, 0.77], [344, 0.89], [375, 0.79], [410, 0.84], [413, 0.83]]}]}, "measured": ["Measured: volume 15.93 Å³/atom (diffraction)."], "structure": {"cell": {"a": 5.302, "c": 13.696}, "sites": [["Co", "9d", 0.5, 0, 0.5], ["In", "3a", 0, 0, 0], ["In", "3b", 0, 0, 0.5], ["S", "6c", 0, 0, 0.2779]], "relaxed_in": "r²SCAN", "starting_structure": "a measured one from the Crystallography Open Database"}, "ground_state": {"method": "r²SCAN", "program": "dft", "energy_above_hull_meV_per_atom": 74, "magnetic_order": "antiferromagnetic"}, "notes_on_the_results": {"notes": ["The wavevectors were chosen by the learned potential PET-OMat, which gives 16.2 × 10⁻⁶/K for the mean coefficient at 300 K, on a structure that the potential relaxed and DFT didn't. In our tests such a set typically missed a denser one's mean coefficient by 1%, and one time in ten by 4%, and an axis by three times as much.", "By 1000 K its length along an axis has changed by over 1.7%, beyond which this first-order theory isn't trusted. At face value, and if the crystal stays solid, its mean coefficients in 10⁻⁶/K are 16.0 at 1000 K, 16.0 at 1300 K and an average of 15.7 from 300 to 1000 K, none of which is counted as a result.", "No mode at these wavevectors has a negative Grüneisen parameter.", "In DFT the crystal has no imaginary mode at the wavevectors that were calculated for these numbers, near the volume that zero-point motion gives it. The electrons are smeared by 0.25 eV, which can hide an instability that comes from states near the Fermi level. The crystal is stable throughout the zone in the learned potential PET-OMat, on a structure that the potential relaxed and DFT didn't.", "A separate calculation of its harmonic spectrum, by frozen waves, found no imaginary mode at its own wavevectors.", "The remaining notes are on the crystal's structure and ground state.", "In its magnetic order, a distortion strains the crystal by up to 0.6% and shifts atoms by up to 0.03 Å, which is averaged out in the structure that is given.", "The ground state's bands, in r²SCAN, touch or overlap only slightly, and that functional can close a real gap."]}, "run_times": {"this_property": ["The learned potential PET-OMat, relaxation, and quasi-harmonic phonons in supercells (7-atom unit cell): 83 s on 4 vCPUs (Intel Xeon).", "r²SCAN single point, 46 runs (spin-polarised): from 28 s to 2.4 min (both of those: 14 atoms, 400 k-points) on 16 vCPUs (AMD EPYC), summing to 68 min.", "Together these used 18 vCPU-hours."]}}